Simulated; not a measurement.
{"formula": "C11H19ClN2Pd", "space_group": "P-1", "property": "band gap", "method": {"name": "HSE06, without phonons or spin–orbit coupling, but for the values that name the coupling", "program": "dft", "known_error": ""}, "notes": ["If this gap lies between the filled and the empty d levels of Pd, excitations within that shell can absorb light far below it.", "Coordinates of k are in the reciprocal axes of the conventional cell."], "structure": {"cell": {"a": 7.688, "b": 8.198, "c": 10.283, "alpha": 90.22, "beta": 86.87, "gamma": 66.58}, "sites": [["N", "2i", 0.0723, 0.2295, 0.3966], ["N", "2i", 0.1894, 0.3186, 0.1657], ["H", "2i", 0.0403, 0.8577, 0.8574], ["H", "2i", 0.0664, 0.6761, 0.424], ["H", "2i", 0.1246, 0.0932, 0.0056], ["H", "2i", 0.1445, 0.9264, 0.12], ["H", "2i", 0.1329, 0.6568, 0.203], ["H", "2i", 0.1352, 0.0614, 0.6953], ["H", "2i", 0.1706, 0.3416, 0.0686], ["H", "2i", 0.3036, 0.584, 0.5203], ["H", "2i", 0.2665, 0.5787, 0.0538], ["H", "2i", 0.3144, 0.3626, 0.5324], ["H", "2i", 0.3371, 0.3801, 0.3093], ["H", "2i", 0.3853, 0.046, 0.1509], ["H", "2i", 0.3761, 0.6286, 0.1864], ["H", "2i", 0.3687, 0.6664, 0.8323], ["H", "2i", 0.3986, 0.8132, 0.5704], ["H", "2i", 0.4371, 0.4427, 0.6412], ["H", "2i", 0.4542, 0.8494, 0.3319], ["H", "2i", 0.4068, 0.8644, 0.8177], ["H", "2i", 0.4652, 0.7403, 0.9617], ["Pd", "2i", 0.0776, 0.5609, 0.7116], ["C", "2i", 0.0469, 0.2136, 0.5252], ["C", "2i", 0.1081, 0.0682, 0.1088], ["C", "2i", 0.1604, 0.066, 0.5911], ["C", "2i", 0.2176, 0.0992, 0.329], ["C", "2i", 0.2385, 0.1272, 0.1855], ["C", "2i", 0.2739, 0.5741, 0.1598], ["C", "2i", 0.3093, 0.4793, 0.5872], ["C", "2i", 0.3069, 0.9305, 0.5219], ["C", "2i", 0.3364, 0.383, 0.2027], ["C", "2i", 0.337, 0.9487, 0.3892], ["C", "2i", 0.4644, 0.7302, 0.8557], ["Cl", "2i", 0.2422, 0.3246, 0.8422]], "relaxed_in": "r²SCAN+rVV10", "starting_structure": "a measured one from the Crystallography Open Database"}, "values": {"band_gap_eV": 3.78, "gap_type": "indirect", "valence_top_at": "zone-boundary point k = (0.5, 0, 0.5)", "conduction_bottom_at": "Γ", "least_direct_gap_eV": 3.89, "least_direct_gap_at": "zone-boundary point k = (0, 0, 0.5)", "band_gap_with_spin_orbit_eV": 3.73}, "ground_state": {"method": "r²SCAN+rVV10", "program": "dft", "energy_above_hull_meV_per_atom": 135, "band_gap_eV": 2.76, "magnetic_order": "none"}, "notes_on_the_results": {"notes": ["The gap with spin–orbit coupling is HSE06's, less the 0.05 eV that the coupling takes from the gap in r²SCAN on this structure.", "The remaining notes are on the crystal's structure and ground state.", "Its volume ends 8% smaller than in the measured structure from which it began. The calculation leaves out thermal and zero-point expansion."]}, "run_times": {"this_property": ["HSE06 single point with band energies (68 atoms, 18 k-points, bands at 6 k-points): 68 s on 32 vCPUs (Intel Xeon).", "r²SCAN single point, 2 runs (68 atoms): 5 s (18 k-points) and 39 s (75 k-points) on 16 vCPUs.", "r²SCAN single point with band energies, 2 runs (68 atoms, 18 k-points): 16 s (bands at 37 k-points) and 21 s (bands at 88 k-points) on 16 vCPUs (AMD EPYC).", "r²SCAN+SOC single point with band energies (68 atoms, 18 k-points, with a search for the band edges over many further k-points): 19 s on 16 vCPUs (AMD EPYC).", "Together these used 63 vCPU-minutes.", "Of these, the runs added for a study of the band edges with spin–orbit coupling (methods run: r²SCAN, r²SCAN+SOC) used 27 vCPU-minutes.", "A calculation may also rest on runs that weren't added for it."]}}